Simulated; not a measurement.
{"formula": "BaCa3Rh", "space_group": "Imm2", "property": "electric field gradients and quadrupole couplings", "method": {"name": "r²SCAN", "program": "dft", "known_error": "In our tests on 74 crystals, 83 quadrupole couplings of various elements lay typically 10% from the measured ones, and within 25% four times in five, though small ones can be far off."}, "notes": ["The gradients are for atoms at rest. Vzz is the tensor's principal value of largest size. A coupling is the size of eQVzz/h, for the isotope's tabulated quadrupole moment Q (Stone, IAEA, INDC(NDS)-0833, 2021). A site's number counts its element's sites in the structure's order."], "caution": "Some of these results are doubtful; see the notes after them.", "values": {"sites": {"Ba": {"Vzz_1e21_V_per_m2": 6.78, "asymmetry": 0.4, "Vzz_axis": "at 13° to its shortest bond (to Rh)", "isotope": "137Ba", "quadrupole_coupling_size_MHz": 38.7, "highest_NQR_line_MHz": 19.9}, "Ca1": {"Vzz_1e21_V_per_m2": -2.68, "asymmetry": 0.27, "isotope": "43Ca", "quadrupole_coupling_size_MHz": 2.64, "highest_NQR_line_MHz": 0.563}, "Ca2": {"Vzz_1e21_V_per_m2": -1.93, "asymmetry": 0.95, "isotope": "43Ca", "quadrupole_coupling_size_MHz": 1.9, "highest_NQR_line_MHz": 0.368}, "Ca3": {"Vzz_1e21_V_per_m2": -1.88, "asymmetry": 0.26, "isotope": "43Ca", "quadrupole_coupling_size_MHz": 1.85, "highest_NQR_line_MHz": 0.394}, "Rh1": {"Vzz_1e21_V_per_m2": -2.5, "asymmetry": 0.58}, "Rh2": {"Vzz_1e21_V_per_m2": -9.71, "asymmetry": 0.76}}}, "structure": {"cell": {"a": 9.11, "b": 9.44, "c": 8.701}, "sites": [["Ba", "4d", 0, 0.2008, 0], ["Ca", "4c", 0.2014, 0, 0.3646], ["Ca", "4c", 0.2971, 0, 0.74], ["Ca", "4d", 0, 0.2988, 0.5971], ["Rh", "2a", 0, 0, 0.6415], ["Rh", "2b", 0, 0.5, 0.9422]], "relaxed_in": "r²SCAN", "starting_structure": "a calculated one from the Alexandria database"}, "ground_state": {"method": "r²SCAN", "program": "dft", "energy_above_hull_meV_per_atom": 28, "magnetic_order": "none"}, "notes_on_the_results": {"notes": ["At Ca1, Ca2, Ca3, Rh1 and Rh2, a coarser mesh of k-points may change the gradient by up to a quarter, or by 0.04 × 10²¹ V/m² where it is small.", "Where the asymmetry is near 1, Vzz's sign and axis say little."]}, "run_times": {"this_property": ["r²SCAN single point with electric field gradients, 2 runs (10 atoms): 23 s (500 k-points) and 49 s (1,215 k-points) on 16 vCPUs (Intel Xeon)."]}}